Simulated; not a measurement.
{"formula": "MoGa5", "space_group": "P6_322", "property": "relaxed structure and formation energy", "method": {"name": "r²SCAN", "program": "dft", "known_error": "On alloys and other crystals with few anions or none in our tests, it missed measured formation enthalpies by 0.05 eV per atom and volumes by 1.5% on average. Its competing phases and elements may have used any of our builds. Put on one zero, their energies agreed within 0.13 meV per atom in nine of ten, but about one magnetic run in fifty ended in another state."}, "notes": ["A learned potential took the relaxation's first steps, and DFT finished it. No distortion of lower symmetry was looked for, except any that an order of spins or orbitals brings, so the crystal may be unstable against one.", "The hull is built from a list of measured and predicted phases of these elements, in the same method. Most of those were relaxed by a learned potential and then loosely by DFT, which in a few left the potential's cell as it was.", "In our tests the cohesive energies of 22 transition metals missed by 0.4 eV per atom on average, and a compound carries its elements' errors in proportion.", "The states at the Fermi level are averaged over about 0.1 eV.", "A label such as Ga1 counts that element's sites, in the structure's order.", "The formation energy is relative to bcc Mo and α-Ga."], "structure": {"cell": {"a": 4.954, "c": 8.794}, "sites": [["Mo", "2c", "1/3", "2/3", 0.25], ["Ga", "2b", 0, 0, 0.25], ["Ga", "2d", "1/3", "2/3", 0.75], ["Ga", "6g", 0.6547, 0, 0]], "relaxed_in": "r²SCAN", "before_relaxation": {"source": "a calculated one from the Alexandria database", "space_group": "P6_322", "cell": {"a": 5.013, "c": 8.882}, "sites": [["Mo", "2c", "1/3", "2/3", 0.25], ["Ga", "2b", 0, 0, 0.25], ["Ga", "2d", "1/3", "2/3", 0.75], ["Ga", "6g", 0.6543, 0, 0]]}}, "values": {"formation_energy_eV_per_atom": -0.035, "energy_above_hull_meV_per_atom": 112, "cohesive_energy_eV_per_atom": 3.34, "band_gap_eV": 0.0, "states_at_fermi_level_per_eV_per_atom": 0.14, "unenhanced_sommerfeld_coefficient_mJ_per_K2_per_mol_of_atoms": 0.32, "density_g_per_cm3": 7.9, "volume_Å3_per_atom": 15.57, "magnetic_order": "none", "dimensions_of_bonding": 3, "is_polar": false, "nearest_neighbours_Å": {"Ga–Ga": 2.73, "Mo–Ga": 2.73}, "neighbours": {"Mo": "12 Ga (6 at 2.73 and 6 at 2.86 Å) [cuboctahedron]", "Ga1": "9 Ga (6 at 2.79 and 3 at 2.86 Å) and 3 Mo at 2.86 Å [cuboctahedron]", "Ga2": "9 Ga (6 at 2.73 and 3 at 2.86 Å) and 3 Mo at 2.86 Å [cuboctahedron]", "Ga3": "2 Mo at 2.73 Å and 10 Ga at 2.73 to 2.96 Å [anticuboctahedron]"}, "lowest_mixture_of_other_formulas": [{"formula": "MoGa4", "space_group": "Im-3m", "share_of_atoms": 0.833, "formation_energy_eV_per_atom": -0.175, "structure_is_by_analogy": true}, {"formula": "Ga", "share_of_atoms": 0.167}], "energy_above_that_mixture_meV_per_atom": 112}, "notes_on_the_results": {"notes": ["Another structure of this formula, one built by analogy with a form of MoAl₅, in space group R-3c, lies 5 meV per atom below the crystal. That structure has a formation energy of −0.040 eV per atom and 15.8 Å³ per atom, and is listed with 12 atoms in its primitive cell. On its own mesh of k-points, that structure's gap is zero in r²SCAN.", "The relaxed crystal is itself among the listed phases, one built by analogy with a form of MoAl₅.", "No moments survive from a start with parallel spins.", "Its electrons could fill whole bands, but these overlap the next by at least 1.49 eV."]}, "run_times": {"relaxation_and_ground_state": ["The learned potential PET-MAD, first guess at the structure, which DFT may not use (12 atoms): 10 s on 4 vCPUs (Intel Xeon).", "r²SCAN single point, 4 runs (12 atoms): from 18 s (196 k-points, light settings) to 55 s (196 k-points, spin-polarised, light settings) on 4 vCPUs (Intel Xeon), summing to 2.3 min.", "r²SCAN relaxation (12 atoms, 320 k-points, 6 steps): 18 s on 16 vCPUs (Intel Xeon).", "r²SCAN single point with band energies (12 atoms, 320 k-points, bands at 125 k-points): 23 s on 16 vCPUs (Intel Xeon).", "Together these used 21 vCPU-minutes."]}}